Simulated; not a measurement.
{"formula": "Sr3Ag4Sn4", "space_group": "Immm", "property": "optical response and colour of a metal", "method": {"name": "r²SCAN", "program": "dft", "known_error": "In our tests on 21 metals, its reflectance near 633 nm missed the measured one by 4 percentage points in the median, but by 19 to 28 in copper, TiN and AuAl₂, and in an earlier test by 38 in VN."}, "notes": ["The spectrum is that of independent particles, without local fields or spin–orbit coupling. The free electrons' damping isn't calculated, but taken as 0.1 eV. The transitions between bands are smeared by 0.1 eV, and their lifetimes, which would smooth peaks and dips, are left out.", "A reflectance is a flat surface's at normal incidence, and the colour is that of its mirror reflection in daylight. They and ε are means over polarisations. The film is free-standing and has that mean ε, and the sunlight is AM1.5G. The sphere is far smaller than the wavelength, and a value for a range is a mean over photon energy.", "r²SCAN puts the filled d bands of Ag too high, so any transitions from them begin too low, in a true metal by some tenths of an eV.", "The lowest plasmon is taken as the first energy at which ε₁ rises through zero with an ε₂ under 2, or under 5 if that zero is sharp. The strongest peak of energy loss can lie far higher. Over 8 eV ε₁ often grazes zero, so the plasmon can be many eV wide, and another zero could have counted. Its energy hasn't been tested against measurement."], "values": {"unscreened_plasma_energy_of_free_electrons_eV": 3.99, "least_unscreened_plasma_energy_over_polarisations_eV": 3.52, "polarisation_of_plasmon_and_onset": "along b", "lowest_plasmon_eV": 11.03, "interband_onset_eV": null, "reflectance_percent": {"450 nm": 41, "550 nm": 45, "633 nm": 46, "650 nm": 45}, "permittivity_at_633_nm": {"ε1": -0.38, "ε2": 11}, "interband_ε2": {"0.5 eV": 46, "0.75 eV": 30, "1 eV": 16, "1.25 eV": 13, "1.5 eV": 12, "2 eV": 10, "3 eV": 9.2, "5 eV": 5.6}, "plasmonic_quality_−ε1/ε2_at_633_nm": 0.04, "colour_CIELAB": {"L*": 73, "a*": -1, "b*": 5, "C*": 5}, "sunlight_absorbed_by_an_opaque_piece_percent": 47, "daylight_through_a_10_nm_film_percent": 40, "width_of_hyperbolic_range_eV": 0.0, "absorption_of_a_small_sphere_in_water_um2_per_um3": {"400 to 700 nm": 21, "700 to 1350 nm": 11}, "mean_interband_ε2_from_800_to_2500_nm": 22}, "structure": {"cell": {"a": 4.624, "b": 4.773, "c": 27.667}, "sites": [["Sr", "2a", 0, 0, 0], ["Sr", "4j", 0.5, 0, 0.3485], ["Ag", "4i", 0, 0, 0.2514], ["Ag", "4j", 0.5, 0, 0.097], ["Sn", "4i", 0, 0, 0.4492], ["Sn", "4j", 0.5, 0, 0.1952]], "relaxed_in": "r²SCAN", "starting_structure": "a guess, made by putting other elements into a known structure and scaling its cell"}, "ground_state": {"method": "r²SCAN", "program": "dft", "energy_above_hull_meV_per_atom": 30, "magnetic_order": "none"}, "notes_on_the_results": {"notes": ["The free electrons' plasma energy is 3.99 eV (4.1 along a, 4.3 along b and 3.5 along c). The plasmon is given for light polarised along b, where the crystal conducts best. That polarisation's ε₁ first rises through zero at 1.27 eV, but with an ε₂ of 12 that is too damped to count as a plasmon. The lowest zero that is sharp, or has little loss, is the plasmon at 11.03 eV.", "For light polarised along b, the ε₂ of the transitions between bands is already over 1 at 0.3 eV, the lowest energy that is looked at, so no onset is given. A clear window, in which it stays under 1 just above the plasmon, is looked for only where the plasmon lies under 5 eV.", "At 633 nm, by axis, ε is 5.8 + 7.1i along a, 1.9 + 12i along b and −8.8 + 13i along c. Depending on the polarisation, it reflects 30% along a, 43% along b and 64% along c, a contrast of 34 points.", "Between 0.5 and 5 eV, a small sphere of it in water absorbs with its most prominent peak at 1.31 eV, where its cross-section for each volume is 15 μm² per μm³ and ε is −2.7 + 4.5i for the polarisation that absorbs most. By 5 eV that cross-section has risen further, to 89. The sphere's plasmon needs ε₁ near −3.5 and a small ε₂.", "From 1.44 eV to 4.28 eV, ε₁ is negative for one polarisation and positive for another, and that is the widest of several such stretches. But to count as hyperbolic it has to be larger in size than ε₂ in both, and no such range is 0.05 eV wide. Within that stretch it comes nearest at 2.02 eV, where ε is 5.8 + 7.8i along a, 2.0 + 12i along b and −8.4 + 12i along c."]}, "run_times": {"this_property": ["r²SCAN single point with independent-particle optics (11 atoms, 200 k-points, 182 bands, k·p interpolation between the k-points): 3.5 min on 4 vCPUs (Intel Xeon)."]}}